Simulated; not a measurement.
{"formula": "PbB2O3F2", "space_group": "P31m", "property": "piezoelectric response", "method": {"name": "r²SCAN, from the Berry phases and stresses of strained cells, the Born charges and the vibrations at Γ, at 0 K", "program": "dft", "known_error": "In our tests of r²SCAN on three crystals like wurtzite, d₃₃ was 2 to 20% from the measured one, and a soft crystal's coefficients, or those whose electrons' and atoms' parts largely cancel, can be much further off."}, "notes": ["The coefficients are the independent ones of one domain, in Voigt's notation, with x along a and y in the plane of a and b. e is for a held strain, and d for a free crystal. Both change sign in the inverted crystal.", "The values leave out spin–orbit coupling.", "The remaining notes are on the crystal's structure and ground state.", "The gap in r²SCAN is typically 20 to 30% too narrow, by our tests.", "With spin–orbit coupling a gap in r²SCAN is usually too narrow, so it needn't be nearer the real one than the gap without."], "values": {"largest_longitudinal_e_C_per_m2": 1.63, "largest_longitudinal_d_pC_per_N": 15.5, "largest_shear_d_pC_per_N": 18.6, "size_of_hydrostatic_d_pC_per_N": 22.9, "largest_longitudinal_g_mV_m_per_N": 118, "largest_thickness_coupling_k2_percent": 21.2, "largest_shear_thickness_coupling_k2_percent": 10.3, "largest_clamped_film_e31f_C_per_m2": 1.08, "largest_harvesting_figure_GPa": 9.4, "e_C_per_m2": {"e11": 0.18, "e15": 0.72, "e31": 1.44, "e33": 1.49}, "d_pC_per_N": {"d11": 0.3, "d15": 18.6, "d31": 3.7, "d33": 15.5}, "elastic_constants_GPa": {"C11": 239, "C12": 57.4, "C13": 21.1, "C33": 86.1, "C44": 38.5, "C15": 7.3}}, "structure": {"cell": {"a": 4.527, "c": 4.716}, "sites": [["Pb", "1a", 0, 0, 0], ["B", "2b", "1/3", "2/3", 0.4364], ["O", "3c", 0.3998, 0, 0.3381], ["F", "2b", "1/3", "2/3", 0.7451]], "relaxed_in": "r²SCAN", "starting_structure": "a calculated one from the Open Quantum Materials Database"}, "ground_state": {"method": "r²SCAN", "program": "dft", "energy_above_hull_meV_per_atom": 0, "magnetic_order": "none"}, "notes_on_the_results": {"notes": ["The longitudinal e is largest in size along (x, y, z) = (0.61, 0.00, 0.79), at +1.63 C/m². Of that, −0.42 comes from the electrons with the atoms held, and +2.05 from the atoms' shifts, to which the vibration at 139 cm⁻¹ (33% Pb, 33% O and 26% F, by kinetic energy) gives +1.42.", "A plate's most nearly longitudinal thickness vibration has a coupling k² of up to 21.2%, with the plate's normal along (x, y, z) = (−0.25, 0.00, 0.97). Along it, the static permittivity with the cell held is 11.2, and the stiffness against stretching is 88 GPa. A shear thickness vibration's k² is up to 10.3%, with the normal along (x, y, z) = (−0.98, 0.00, 0.20). Its motion is along (x, y, z) = (0.04, 0.00, 1.00), with an e of 0.74 C/m² in size and a stiffness at zero field of 40.3 GPa. The static permittivity along that normal is 13.4.", "In a film that its substrate holds in the plane, the transverse coefficient e₃₁,f, which is the charge on its faces for a stretch in the plane, is up to 1.08 C/m² in size, with the film's normal along (x, y, z) = (0.04, 0.00, 1.00). With that normal, e₃₁,f is +1.08 C/m² for a stretch along (x, y, z) = (0.00, 1.00, 0.00), against +1.05 for one across that. Of the +1.08, +0.37 comes from the electrons with the atoms held, and +0.71 from the atoms' shifts, to which the vibration at 139 cm⁻¹ (33% Pb, 33% O and 26% F, by kinetic energy) gives +1.15. The harvesting figure e₃₁,f²/ε is up to 9.4 GPa, with the normal along (x, y, z) = (0.04, 0.00, 1.00), where the film's relative permittivity is 13.9.", "In size, the largest longitudinal d is 15.5 pC/N, along c. The largest voltage coefficient g of a plate with electrodes on its faces, which is d over the free crystal's permittivity, both along its normal, is 118 mV m/N, along c. The largest shear coefficient of any cut is 18.6 pC/N in size, with the field along any direction normal to c, and the shear in a plane that contains the field. The hydrostatic coefficient, which is the polarisation that an equal pressure on all sides gives, is 22.9 pC/N in size. For a field along the polar axis, in whichever sense gives the larger result, the least of the three principal strain coefficients is 3.7 pC/N, so the crystal swells in every direction."]}, "run_times": {"this_property": ["r²SCAN DFPT Γ-point phonons, permittivity and Born charges with their ground state (8 atoms, 5×5×5 k-mesh, further k-points of its own for the field's response): 14 s on 16 vCPUs (AMD EPYC).", "r²SCAN single point with Berry-phase polarisation, 5 runs (8 atoms, 6×6×6 k-mesh): 7 to 14 s each on 4 vCPUs (AMD EPYC), summing to 55 s.", "Together these used 7.4 vCPU-minutes."]}}